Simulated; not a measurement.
{"formula": "V2Rh3In", "space_group": "P4/mmm", "property": "Bader charges", "method": {"name": "r²SCAN, with Bader's analysis of the density", "program": "our DFT code", "known_error": "In our tests on over 100 crystals, our DFT code's and VASP's mean charges of an element differed by 0.01 e in the median, and by about 0.3 e at most, in perchlorates, where our DFT code's match a calculation with all the electrons."}, "notes": ["Sites are numbered by element in the order of the structure's list, and are given only where an element's atoms differ by 0.05 e or more.", "A Bader charge is not an oxidation state: in a salt it's usually smaller, and in an alloy it also counts how the atoms share the space.", "Our own script averages the atoms' charges, and gives any maximum of the density on a bond between two like atoms of a non-metal or metalloid to those atoms.", "Electrons between the atoms, as in an electride, count as an atom's unless the density has a maximum there.", "The remaining notes are on the crystal's structure and ground state.", "r²SCAN can give a metal moments that are too large, or that the real one lacks, and can choose the wrong order."], "caution": "The crystal's structure or ground state is in some doubt; see the notes after the results.", "values": {"mean_charges_e": {"V": 1.16, "Rh": -0.94, "In": 0.5}, "charges_of_unlike_sites_e": {"Rh1": -1.09, "Rh2": -0.87}, "mean_basin_volumes_Å3": {"V": 9.7, "Rh": 17.6, "In": 15.4}}, "structure": {"cell": {"a": 2.858, "c": 10.728}, "sites": [["V", "2g", 0, 0, 0.1619], ["Rh", "1c", 0.5, 0.5, 0], ["Rh", "2h", 0.5, 0.5, 0.3121], ["In", "1b", 0, 0, 0.5]], "relaxed_in": "r²SCAN", "starting_structure": "a calculated one from the Alexandria database"}, "ground_state": {"method": "r²SCAN", "program": "our DFT code", "energy_above_hull_meV_per_atom": 38, "magnetic_order": "antiferromagnetic", "kind_of_order_is_decided_in_this_method": false}, "notes_on_the_results": {"notes": ["The remaining notes are on the crystal's structure and ground state.", "The magnetic order is undecided, since the lowest states are too close to rank with confidence."]}, "run_times": {"this_property": ["Our DFT code, r²SCAN single point with Bader charges (6 atoms, 1,152 k-points, spin-polarised): 1.7 min on 4 vCPUs (AMD EPYC)."]}}